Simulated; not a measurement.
{"formula": "C13H10CdFNO5", "space_group": "P-1", "property": "surface energy and band edges", "of": {"face": "(-1 1 1)", "termination": "H (out of C2H5O2F), with HO (out of C2H5O2F) at 0.72 Å, 2 H at 1.45 Å, H at 1.74 Å, O (out of CdCON) at 1.83 Å, 2 C (out of C5H) at 2.00 Å, CH at 2.45 Å, C3H (out of C5H) at 2.69 Å, CdCN (out of CdCON) at 2.80 Å, 2 C at 3.38 Å, C2O2 at 3.58 Å, C2H4OF (out of C2H5O2F) at 3.98 Å, C2H4O2F (out of C2H5O2F) at 4.82 Å and C2O2 at 5.20 Å beneath it as cut"}, "method": {"name": "r²SCAN+rVV10 on a slab", "program": "dft"}, "notes": ["The cut isn't flat, but goes round some atoms.", "The cut breaks 1.3 N–Cd (2.27 Å) bonds per nm², besides 3.9 H···O (1.74 to 1.87 Å) hydrogen bonds, for the two new faces together.", "The slab is bare and stoichiometric. A learned potential (PET-OMat) chose its cut and starting positions, from which r²SCAN+rVV10 relaxed it, with its middle held.", "The remaining notes are on the crystal's structure and ground state.", "The gap in r²SCAN+rVV10 is typically 20 to 30% too narrow, by our tests."], "caution": "Some of these results are doubtful; see the notes after them.", "structure": {"cell": {"a": 7.844, "b": 8.059, "c": 10.848, "alpha": 84.07, "beta": 72.27, "gamma": 75.67}, "sites": [["N", "2i", 0.1229, 0.1082, 0.123], ["H", "2i", 0.036, 0.7614, 0.3088], ["H", "2i", 0.0524, 0.7191, 0.9623], ["H", "2i", 0.0598, 0.6067, 0.6696], ["H", "2i", 0.0748, 0.5122, 0.1356], ["H", "2i", 0.102, 0.8285, 0.4942], ["H", "2i", 0.2652, 0.1329, 0.7415], ["H", "2i", 0.2612, 0.5701, 0.0816], ["H", "2i", 0.282, 0.922, 0.2132], ["H", "2i", 0.4041, 0.9112, 0.4075], ["H", "2i", 0.3845, 0.4464, 0.3238], ["Cd", "2i", 0.3535, 0.2352, 0.0087], ["C", "2i", 0.0104, 0.8767, 0.2502], ["C", "2i", 0.0384, 0.8344, 0.9019], ["C", "2i", 0.1476, 0.9656, 0.1977], ["C", "2i", 0.156, 0.0653, 0.7777], ["C", "2i", 0.1806, 0.9189, 0.856], ["C", "2i", 0.1905, 0.6432, 0.632], ["C", "2i", 0.2146, 0.7674, 0.5334], ["C", "2i", 0.3135, 0.437, 0.7928], ["C", "2i", 0.3351, 0.5657, 0.6833], ["C", "2i", 0.3487, 0.8598, 0.8991], ["C", "2i", 0.382, 0.8153, 0.4848], ["C", "2i", 0.4775, 0.2646, 0.4623], ["C", "2i", 0.5036, 0.6121, 0.6358], ["O", "2i", 0.1557, 0.4208, 0.8606], ["O", "2i", 0.2062, 0.4786, 0.1309], ["O", "2i", 0.3763, 0.7168, 0.9572], ["O", "2i", 0.4571, 0.9602, 0.8795], ["O", "2i", 0.4595, 0.3491, 0.8154], ["F", "2i", 0.3129, 0.2212, 0.5094]], "relaxed_in": "r²SCAN+rVV10", "starting_structure": "a measured one from the Crystallography Open Database", "slab": {"atoms": 310, "thickness_A": 20.5, "surface_cell": {"a": 12.56, "b": 12.83, "gamma": 106.5}}}, "values": {"surface_energy_J_per_m2": null, "ionisation_energy_eV": null, "electron_affinity_eV": null}, "ground_state": {"method": "r²SCAN+rVV10", "program": "dft", "energy_above_hull_meV_per_atom": 209, "magnetic_order": "none"}, "notes_on_the_results": {"notes": ["More than 3.5 Å below the face, neighbouring atoms move 1.2 Å against each other as the slab relaxes, so it may no longer be a piece of this crystal. So its figures are unreliable, and none is given as a value.", "The remaining notes are on the crystal's structure and ground state.", "Its volume ends 7% smaller than in the measured structure from which it began. The calculation leaves out thermal and zero-point expansion."], "on_the_method": {"known_error": "None applies, since it gives no value."}}, "run_times": {"this_property": ["The learned potential PET-OMat, first guess at the structure, which DFT may not use (62 atoms): 53 s on 4 vCPUs (AMD EPYC).", "The learned potential PET-OMat, screening and relaxations of candidate slabs, 5 runs: from 10 s (at most 128 atoms) to 18 min (at most 200 atoms, 5 faces) on 16 vCPUs, summing to 58 min.", "r²SCAN+rVV10 relaxation in a fixed cell, 10 runs (cell with vacuum): from 45 s (62 atoms, 6 k-points, 10 steps) to 9.2 min (310 atoms, 4 k-points, 18 steps) on 16 vCPUs (AMD EPYC), summing to 37 min.", "r²SCAN+rVV10 single point, 17 runs: from 11 s (62 atoms, 4 k-points, cell with vacuum) to 2.5 min (310 atoms, 4 k-points, cell with vacuum) on 16 vCPUs, summing to 12 min.", "r²SCAN+rVV10 single point with band energies, 7 runs: from 8 s (62 atoms, 12 k-points, bands at 1 k-point) to 3.9 min (310 atoms, 4 k-points, bands at 14 k-points, cell with vacuum) on 16 vCPUs (AMD EPYC), summing to 13 min.", "HSE06 single point with band energies (62 atoms, 12 k-points, bands at 3 k-points): 32 s on 32 vCPUs (AMD EPYC).", "HSE06 single point, 4 runs (cell with vacuum): from 41 s (62 atoms, 4 k-points) to 2.5 min (186 atoms, 1 k-point) on 16 vCPUs, summing to 5.3 min.", "Together these used 34 vCPU-hours.", "These runs were for 5 cuts of its faces together."]}}